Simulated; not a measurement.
{"formula": "Sc2HfZr4Ti", "space_group": "P4/mmm", "property": "electric field gradients and quadrupole couplings", "method": {"name": "r²SCAN", "program": "dft", "known_error": "In our tests on 74 crystals, none a known magnet or with a U, 83 quadrupole couplings lay typically 10% from the measured ones, but small ones can be far off, and in four salts with nearly degenerate d orbitals Fe's Mössbauer splittings were mostly 1.6 to 3 times too large."}, "notes": ["The gradients are for atoms at rest. Vzz is the tensor's principal value of largest size. A coupling is the size of eQVzz/h, for the isotope's tabulated quadrupole moment Q (Stone, IAEA, INDC(NDS)-0833, 2021). A site's number counts its element's sites in the structure's order.", "Spin–orbit coupling is left out, which can move the gradients at and beside Hf. In our tests it moved some heavy elements' by next to nothing, and Bi's in Bi₂Se₃ by over half.", "The remaining notes are on the crystal's structure and ground state.", "r²SCAN can give a metal moments that are too large, or that the real one lacks, and can choose the wrong order."], "caution": "Some of these results are doubtful; see the notes after them.", "values": {"sites": {"Sc1": {"Vzz_1e21_V_per_m2": 1.6, "asymmetry": 0.22, "Vzz_axis": "along c", "isotope": "45Sc", "quadrupole_coupling_size_MHz": 8.51, "highest_NQR_line_MHz": 1.81}, "Sc2": {"Vzz_1e21_V_per_m2": 1.51, "asymmetry": 0.08, "Vzz_axis": "along c", "isotope": "45Sc", "quadrupole_coupling_size_MHz": 8.01, "highest_NQR_line_MHz": 1.71}, "Hf": {"Vzz_1e21_V_per_m2": -3.28, "asymmetry": 0.22, "isotope": "177Hf", "quadrupole_coupling_size_MHz": 267, "highest_NQR_line_MHz": 57.0}, "Zr": {"Vzz_1e21_V_per_m2": 1.12, "asymmetry": 1.0, "isotope": "91Zr", "quadrupole_coupling_size_MHz": 4.75, "highest_NQR_line_MHz": 1.26}, "Ti": {"Vzz_1e21_V_per_m2": -0.77, "asymmetry": 0.23, "isotope": "49Ti", "quadrupole_coupling_size_MHz": 4.62, "highest_NQR_line_MHz": 0.984}}}, "structure": {"cell": {"a": 4.503, "c": 8.957}, "sites": [["Sc", "1a", 0, 0, 0], ["Sc", "1d", 0.5, 0.5, 0.5], ["Hf", "1b", 0, 0, 0.5], ["Zr", "4i", 0, 0.5, 0.2482], ["Ti", "1c", 0.5, 0.5, 0]], "relaxed_in": "r²SCAN", "starting_structure": "a calculated one from the Alexandria database"}, "ground_state": {"method": "r²SCAN", "program": "dft", "energy_above_hull_meV_per_atom": 109, "magnetic_order": "antiferromagnetic"}, "notes_on_the_results": {"notes": ["At Hf, Zr and Ti, a coarser mesh of k-points may change the gradient by up to a quarter, or by 0.04 × 10²¹ V/m² where it is small.", "The gradients are those of the magnetic state, whose order, uneven filling of the orbitals or slight distortion can give a site a gradient or an asymmetry that the structure's symmetry forbids. Where it makes a site's atoms differ, the largest is given. Vzz runs from +0.95 to +1.12 at Zr. An NQR line leaves out the hyperfine field of that order, which would split it.", "Where the asymmetry is near 1, Vzz's sign and axis say little.", "The remaining notes are on the crystal's structure and ground state.", "In its magnetic order, a distortion shifts atoms by up to 0.02 Å, which is averaged out in the structure that is given."]}, "run_times": {"this_property": ["r²SCAN single point with electric field gradients, 2 runs (16 atoms, spin-polarised): 52 s (504 k-points) and 76 s (256 k-points) on 16 vCPUs."]}}